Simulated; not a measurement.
{"formula": "Ba8NSe3S3", "space_group": "R-3m", "property": "band gap", "method": {"name": "HSE06, without phonons or spin–orbit coupling", "program": "dft", "known_error": "We have no test on such magnets, and in our tests on 44 magnetic insulators of 3d metals HSE06 missed the measured gap by 0.7 eV on average."}, "notes": ["The least direct gap is taken within one spin.", "HSE06's band edges were sought on its k-mesh, at points where the ground state's bands lie at or near their edges, and where its own levels pointed to a narrower gap. So a place that symmetry doesn't fix is usually taken from those bands, and is only rough.", "Coordinates of k are in the reciprocal axes of the conventional cell.", "The remaining notes are on the crystal's structure and ground state.", "r²SCAN+rVV10 can give a metal moments that are too large, or that the real one lacks, and can choose the wrong order."], "caution": "The crystal's structure or ground state is in some doubt; see the notes after the results.", "values": {"band_gap_eV": 0.24, "gap_type": "indirect", "valence_top_at": "zone-boundary point k = (0.5, 0, 0.5)", "conduction_bottom_at": "Γ", "least_direct_gap_eV": 0.73, "least_direct_gap_at": "near k = (0, 0.29, 0.51)"}, "structure": {"cell": {"a": 9.058, "c": 22.433}, "sites": [["Ba", "6c", 0, 0, 0.2528], ["Ba", "18h", 0.1517, 0.8483, 0.0732], ["N", "3a", 0, 0, 0], ["Se", "9d", 0.5, 0, 0.5], ["S", "9e", 0.5, 0, 0]], "relaxed_in": "r²SCAN+rVV10", "starting_structure": "a calculated one from the Alexandria database"}, "ground_state": {"method": "r²SCAN+rVV10", "program": "dft", "energy_above_hull_meV_per_atom": 49, "band_gap_eV": 0.0, "magnetic_order": "ferromagnetic", "kind_of_order_is_decided_in_this_method": false}, "notes_on_the_results": {"notes": ["Both edges belong to the majority spin.", "The remaining notes are on the crystal's structure and ground state.", "The magnetic order is undecided, since a rougher run with opposed spins, which are slight within the atomic spheres, ended near or below parallel spins and wasn't followed up.", "The ground state's bands, in r²SCAN+rVV10, touch or overlap only slightly, and that functional can close a real gap."]}, "run_times": {"this_property": ["HSE06 single point with band energies, 4 runs (15 atoms, 3×3×3 k-mesh, spin-polarised): from 73 s (bands at 5 k-points) to 2.1 min (bands at 15 k-points) on 16 vCPUs (AMD EPYC), summing to 7.1 min."]}}